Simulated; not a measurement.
{"formula": "CsTmZnTe3", "space_group": "Cmcm", "property": "point defect", "of": {"defect": "Zr on Tm's site"}, "method": {"name": "HSE06 supercell at one k-point, with the atoms held where r²SCAN+rVV10 left them after a search in PBEsol, and corrected for its size", "program": "VASP 6.6.1, with our DFT code for the band gap and the permittivities, and pydefect 0.10.1 for the correction", "known_error": "Twenty donors' levels were 0.13 eV from measured ones on average, but the eight deeper than 0.1 eV were 0.3 off and the worst 1.2."}, "notes": ["Charges from +1 to −1 were calculated, in a supercell of 48 atoms whose images lie 10.6 Å apart. There, at one mean-value k-point, away from Γ, VASP relaxed twelve defect structures with PBEsol, and then, with r²SCAN+rVV10, the best at each charge that the defect held. A relaxation stops, often at its first step in the second functional, once it is predicted to gain under 4 meV more in the first or 8 meV in the second, and that gain is counted. One that runs out of steps may have up to 50 meV left. The size correction (after Kumagai and Oba) uses a static permittivity of 7.1 to 13.5 by axis.", "Where Zr has a partly filled d or f shell, its levels are less sure, since its structures and spins come from semilocal functionals, and a hybrid too can misplace such a shell.", "Each charge's spin was chosen at a k-point that splits degenerate levels, and in PBEsol unless another came close there, so a higher one may be the true one. Only the nearest neighbours are listed, so longer bonds may be left out.", "The remaining notes are on the crystal's structure and ground state.", "Tm is calculated as trivalent, with its 4f electrons held in the core, so their moment and levels are left out. Its PAW file is pslibrary's, regenerated with an added f projector that was set by agreement with VASP.", "Tm's empty 4f level may really lie below the conduction band, and narrow the gap.", "The gap in r²SCAN+rVV10 is typically 20 to 30% too narrow, by our tests.", "With spin–orbit coupling a gap in r²SCAN+rVV10 is usually too narrow, so it needn't be nearer the real one than the gap without.", "The ground state's values with spin–orbit coupling are our DFT code's without it, plus the changes that VASP finds in r²SCAN, since our DFT code can't add it with our PAW files that hold 4f electrons in the core."], "caution": "Some of these results are doubtful; see the notes after them.", "values": {"host_band_gap_eV": 2.09, "stable_charges": [1, 0, -1], "transition_levels": [{"charges": "+1/0", "above_valence_band_eV": 1.13, "below_conduction_band_eV": 0.95}, {"charges": "0/-1", "above_valence_band_eV": 1.98, "below_conduction_band_eV": 0.11}]}, "structure": {"cell": {"a": 4.346, "b": 16.742, "c": 11.509}, "sites": [["Cs", "4c", 0, 0.2549, 0.25], ["Tm", "4a", 0, 0, 0], ["Zn", "4c", 0, 0.5401, 0.25], ["Te", "4c", 0, 0.9419, 0.25], ["Te", "8f", 0, 0.3784, 0.5547]], "relaxed_in": "r²SCAN+rVV10", "starting_structure": "a measured one from the Crystallography Open Database"}, "ground_state": {"method": "r²SCAN+rVV10", "program": "our DFT code", "energy_above_hull_meV_per_atom": 0, "magnetic_order_without_4f_moments": "none"}, "notes_on_the_results": {"notes": ["VASP then ran HSE06 on three of the defect's structures and on the perfect cell, with the atoms held. Those are the states that were stable in r²SCAN or might become so, with any other spin that lay lowest in PBEsol but that neither of the two could hold, and the hybrid hasn't tested any other charge. The valence-band top is the perfect cell's highest level, moved by r²SCAN's step from its k-point to the true top, and the gap of 2.1 eV is HSE06's by our DFT code. These values leave out spin–orbit coupling, which narrows the ground state's gap by 0.24 eV. The 4f electrons of Tm are held in the core, so any band edge, level or trapping that they would bring is left out.", "As the Fermi level rises through the gap, the defect's charge goes from +1 to 0, then −1. (+1/0) lies 1.13 eV above the valence-band top and 0.95 eV below the conduction-band bottom. (0/−1) lies 1.98 eV above the valence-band top and 0.11 eV below the conduction-band bottom.", "Counting from the valence-band top, the study from r²SCAN+rVV10's energies, in the same gap, has (+1/0) at 1.14 eV; (0/−1) at 1.86 eV.", "At a charge of +1, it has 6 Te at 2.94 to 2.96 Å and 4 Zn at 3.65 to 3.69 Å, where Tm had 6 Te at 3.04 Å and 4 Zn at 3.67 Å. At a charge of 0, with one unpaired electron and 89% of the atoms' spin on one Zr, it has 6 Te at 3.00 Å and 4 Zn at 3.64 to 3.68 Å, where Tm had 6 Te at 3.04 Å and 4 Zn at 3.67 Å. At a charge of −1, with two unpaired electrons and 80% of the atoms' spin on one Zr, it has 6 Te at 3.03 to 3.06 Å and 4 Zn at 3.63 to 3.67 Å, where Tm had 6 Te at 3.04 Å and 4 Zn at 3.67 Å.", "The level (0/−1) lies so near the conduction-band bottom that the charge −1 may not be stable.", "The remaining notes are on the crystal's structure and ground state.", "The ground state's band edges weren't searched for again with spin–orbit coupling, so its gap with that may be too wide."]}, "run_times": {"this_property": ["Our DFT code, r²SCAN single point, 2 runs (12 atoms): 7 s (24 k-points) and 13 s (120 k-points) on 4 vCPUs (AMD EPYC).", "Our DFT code, r²SCAN single point with band energies (12 atoms, 24 k-points, bands at 49 k-points): 9 s on 16 vCPUs (Intel Xeon).", "Our DFT code, r²SCAN single point with band energies, 2 runs (12 atoms): 7 s (24 k-points, bands at 8 k-points) and 18 s (81 k-points, bands at 4 k-points) on 4 vCPUs.", "Our DFT code, HSE06 single point with band energies (12 atoms, 24 k-points, bands at 1 k-point): 2.1 min on 16 vCPUs (Intel Xeon).", "Our DFT code, r²SCAN DFPT Γ-point phonons, permittivity and Born charges with their ground state (12 atoms, 48 k-points, 768-point k-mesh for the field's response in a reduced basis): 4.2 min on one H100 GPU.", "pydefect, finite-size charge corrections, 14 runs: 2 to 3 s each on 4 vCPUs, summing to 36 s.", "Its runs, timed or not, include those on the perfect crystal, and the semilocal search for the defect's structures."]}}